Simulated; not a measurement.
{"formula": "NaSrPaO4", "space_group": "Imma", "property": "orbital make-up of the electronic states", "method": {"name": "r²SCAN, with Löwdin's projections of the states", "program": "our DFT code", "known_error": "In our tests on 61 crystals, our DFT code and VASP agreed within 0.05 eV on a centre and 1 point on a share nine times in ten, but another choice of orbitals often changes a share by 10 to 60% of itself, and typically moves a centre by 0.1 eV, or by 0.3 for an early metal's d and 0.7 for a metal's p."}, "notes": ["Our DFT code projects the states on free atoms' orbitals, made orthogonal by Löwdin's method, and our own script averages over energy, so counts and shares are approximate.", "A shell's centre is the mean energy of the middle 80% of its filled states, over all its element's atoms, and its marks are the means around their 10% and 90% points. Its count includes its share of the bonds, so a formally empty shell has one too.", "What a shell has below the lowest energy that is counted, as in the 2s bands of N, O and F, is left out, so its count can be short.", "Energies are from the valence-band top, and states are counted down to −12 eV. A shell may have gaps between its marks, so its centre is a mean and needn't be a level. Weight in a distant band can pull a mark far out, and the centre too.", "In reality the 5f states of Pa are much changed by spin–orbit coupling and by correlation, which are left out, so their figures are only a rough guide.", "The shares of the highest filled and the lowest empty state are means over any states that are degenerate with them. Those within 0.3 eV can differ, since a flatter band nearby can outweigh that state.", "The rest of the states lies in shells that aren't named, such as most elements' outer s, or in no orbital, as between the atoms. Most metals' empty p shells aren't projected on, so their neighbours' counts and shares take in part of that weight.", "The empty d shell of Sr is projected on for the shares, and not for the counts.", "The d shells of Sr and Pa are wide enough to take in part of the neighbours' states, so their weight in the filled states can be too high.", "The remaining notes are on the crystal's structure and ground state.", "Few compounds of Pa have been made, so a missing competing phase is likelier than usual.", "Where empty 5f levels set the gap, that in r²SCAN can be far narrower than a hybrid functional's, and we haven't tested it against measurement.", "With spin–orbit coupling a gap in r²SCAN is usually too narrow, so it needn't be nearer the real one than the gap without."], "values": {"filled_shells": {"Pa 6d": {"electrons_per_atom": 1.6, "centre_eV": -2.46, "lower_mark_eV": -3.2, "upper_mark_eV": -1.2}, "Pa 5f": {"electrons_per_atom": 1.5, "centre_eV": -1.25, "lower_mark_eV": -2.2, "upper_mark_eV": -0.4}, "O 2p": {"electrons_per_atom": 4.8, "centre_eV": -1.55, "lower_mark_eV": -2.8, "upper_mark_eV": -0.5}}, "shares_within_0.3_eV_of_the_valence_band_top_percent": {"O 2p": 78, "Pa 5f": 9, "Sr 4d": 3, "the rest": 10}, "shares_within_0.3_eV_of_the_conduction_band_bottom_percent": {"Pa 5f": 96, "Sr 4d": 1, "O 2p": 1, "the rest": 1}, "shares_of_the_highest_filled_state_percent": {"O 2p": 82, "Pa 5f": 8, "the rest": 9}, "shares_of_the_lowest_empty_state_percent": {"Pa 5f": 94, "Sr 4d": 2, "O 2p": 2, "the rest": 2}}, "structure": {"cell": {"a": 7.135, "b": 7.158, "c": 10.124}, "sites": [["Na", "4e", 0, 0.25, 0.5957], ["Sr", "4a", 0, 0, 0], ["Pa", "4c", 0.25, 0.25, 0.25], ["O", "8h", 0, 0.0556, 0.2454], ["O", "8i", 0.2347, 0.25, 0.0444]], "relaxed_in": "r²SCAN", "starting_structure": "a calculated one from the Alexandria database"}, "ground_state": {"method": "r²SCAN", "program": "our DFT code", "energy_above_hull_meV_per_atom": 93, "magnetic_order": "none"}, "run_times": {"this_property": ["Our DFT code, r²SCAN single point with density of states, 2 runs (14 atoms, 5×5×5 k-mesh, 11×11×11 k-mesh for the density of states): 48 to 61 s each on 16 vCPUs (Intel Xeon).", "Of these, the runs added for the analysis of the shells (methods run: r²SCAN) used 16 vCPU-minutes.", "Of these, the runs added for the analysis of the band edges (methods run: r²SCAN) used 13 vCPU-minutes.", "A calculation may also rest on runs that weren't added for it."]}}